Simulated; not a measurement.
{"formula": "Pd2HfIn", "space_group": "Fm-3m", "property": "Bader charges", "method": {"name": "r²SCAN, with Bader's analysis of the density", "program": "our DFT code", "known_error": "In our tests on over 100 crystals, our DFT code's and VASP's mean charges of an element differed by 0.01 e in the median, and by about 0.3 e at most, in perchlorates, where our DFT code's match a calculation with all the electrons."}, "notes": ["A Bader charge is not an oxidation state: in a salt it's usually smaller, and in an alloy it also counts how the atoms share the space.", "Our own script averages the atoms' charges, and gives any maximum of the density on a bond between two like atoms of a non-metal or metalloid to those atoms.", "Electrons between the atoms, as in an electride, count as an atom's unless the density has a maximum there.", "The values leave out spin–orbit coupling."], "values": {"mean_charges_e": {"Pd": -1.03, "Hf": 1.75, "In": 0.32}, "mean_basin_volumes_Å3": {"Pd": 19.7, "Hf": 13.6, "In": 17.1}}, "structure": {"cell": {"a": 6.546}, "sites": [["Pd", "8c", 0.25, 0.25, 0.25], ["Hf", "4a", 0, 0, 0], ["In", "4b", 0.5, 0.5, 0.5]], "relaxed_in": "r²SCAN", "starting_structure": "a calculated one from the Materials Cloud three-dimensional crystals database, as copied in the data set Massive Atomic Diversity"}, "ground_state": {"method": "r²SCAN", "program": "our DFT code", "energy_above_hull_meV_per_atom": 0, "magnetic_order": "none"}, "run_times": {"this_property": ["Our DFT code, r²SCAN single point with Bader charges (4 atoms, 15×15×15 k-mesh): 14 s on 4 vCPUs (AMD EPYC)."]}}